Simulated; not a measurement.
{"series": "Capture at the levels of Zr_Al in wurtzite AlN", "what_changes": "the charge", "about": "These values are gathered from the members' own records, and the series may have further members that aren't given here. A pair of members is compared in the methods that have both. The methods disagree on it if two put it in opposite orders, each by more than any stated margin, and it's otherwise too close to tell if one is within that margin. Signs are counted likewise. A percentage is null where the mean size is within the margin. Agreement between methods doesn't show that they're right.", "quantities": [{"quantity": "the level above the valence band, in eV", "methods_and_checks": ["DFT, in supercells of 120 to 224 sites, with the screened hybrid HSE06, r²SCAN with 1/ε∞ of exact exchange (DD-r²SCAN), the middle-range hybrid HISS and plain r²SCAN. Each has its own band edges and its own curves, along the line between the two charges' minima. A small v is a vacancy. HSE06's levels passed their lab check, missing 55 measured ones, mostly in Si, Ge and GaN, by 0.13 eV on average (10% of the gap), while HISS's and r²SCAN's failed it. HSE06's differences within a host missed by 0.14 eV, nearly their own mean size, its only three in oxides were about 0.4 eV too shallow, and no gate oxide or silicon nitride was checked."], "members": [{"member": "(+1/0)", "note": "Its own record has further notes.", "HSE06": 4.58, "DD-r²SCAN": 5.1, "HISS": 5.06, "r²SCAN": 4.07}, {"member": "(0/-1)", "HSE06": 5.23, "DD-r²SCAN": 5.79, "HISS": 5.82, "r²SCAN": 4.65}], "agreement": {"margin": 0.03, "all methods": {"on_each_member's_sign": {"agree": 2, "disagree": 0}, "on_each_pair's_order": {"disagree": 0}}, "DD-r²SCAN against HSE06": {"on_each_member's_sign": {"agree": 2, "disagree": 0}, "on_each_pair's_order": {"disagree": 0}, "mean_difference": 0.54, "mean_absolute_difference_as_percent_of_the_mean_size": 11.0, "mean_absolute_difference_in_changes_between_members_as_percent_of_their_mean_size": 6.2}, "HISS against HSE06": {"on_each_member's_sign": {"agree": 2, "disagree": 0}, "on_each_pair's_order": {"disagree": 0}, "mean_difference": 0.535, "mean_absolute_difference_as_percent_of_the_mean_size": 10.9, "mean_absolute_difference_in_changes_between_members_as_percent_of_their_mean_size": 16.9}, "r²SCAN against HSE06": {"on_each_member's_sign": {"agree": 2, "disagree": 0}, "on_each_pair's_order": {"disagree": 0}, "mean_difference": -0.545, "mean_absolute_difference_as_percent_of_the_mean_size": 11.1, "mean_absolute_difference_in_changes_between_members_as_percent_of_their_mean_size": 10.8}}}, {"quantity": "the mean of the two charges' relaxation energies, in eV", "methods_and_checks": ["DFT, in supercells of 120 to 224 sites, with the screened hybrid HSE06, r²SCAN with 1/ε∞ of exact exchange (DD-r²SCAN), the middle-range hybrid HISS and plain r²SCAN. Each has its own band edges and its own curves, along the line between the two charges' minima. A small v is a vacancy. These missed their lab check: 20 in HSE06, mostly in GaN, were too large by 0.17 eV on average (53% of their mean), as an offset and not a factor, though changes within a host were good to 28%."], "members": [{"member": "(+1/0)", "note": "Its own record has further notes.", "HSE06": 0.79, "DD-r²SCAN": 0.84, "HISS": 0.86, "r²SCAN": 0.76}, {"member": "(0/-1)", "HSE06": 0.7, "DD-r²SCAN": 0.77, "HISS": 0.76, "r²SCAN": 0.71}], "agreement": {"margin": 0.03, "all methods": {"on_each_member's_sign": {"agree": 2, "disagree": 0}, "on_each_pair's_order": {"disagree": 0}}, "DD-r²SCAN against HSE06": {"on_each_member's_sign": {"agree": 2, "disagree": 0}, "on_each_pair's_order": {"disagree": 0}, "mean_difference": 0.06, "mean_absolute_difference_as_percent_of_the_mean_size": 8.1, "mean_absolute_difference_in_changes_between_members_as_percent_of_their_mean_size": 22.2}, "HISS against HSE06": {"on_each_member's_sign": {"agree": 2, "disagree": 0}, "on_each_pair's_order": {"disagree": 0}, "mean_difference": 0.065, "mean_absolute_difference_as_percent_of_the_mean_size": 8.7, "mean_absolute_difference_in_changes_between_members_as_percent_of_their_mean_size": 11.1}, "r²SCAN against HSE06": {"on_each_member's_sign": {"agree": 2, "disagree": 0}, "on_each_pair's_order": {"disagree": 0}, "mean_difference": -0.01, "mean_absolute_difference_as_percent_of_the_mean_size": 2.7, "mean_absolute_difference_in_changes_between_members_as_percent_of_their_mean_size": 44.4}}}, {"quantity": "the classical barrier to capturing an electron, in eV, where the level is in the gap and the curves give one under 2.5", "methods_and_checks": ["DFT, in supercells of 120 to 224 sites, with the screened hybrid HSE06, r²SCAN with 1/ε∞ of exact exchange (DD-r²SCAN), the middle-range hybrid HISS and plain r²SCAN. Each has its own band edges and its own curves, along the line between the two charges' minima. A small v is a vacancy. These missed their lab check: half of 16 in HSE06 were 0.12 to 2.3 eV where the measured activation energy is under 0.09, so a high one doesn't show that the real capture is slow."], "members": [{"member": "(+1/0)", "note": "Its own record has further notes. HSE06's, DD-r²SCAN's, HISS's and r²SCAN's rest on an extended curve.", "HSE06": 0.02, "r²SCAN": 0.0}, {"member": "(0/-1)", "HSE06": 0.04, "DD-r²SCAN": 0.01, "HISS": 0.0, "r²SCAN": 0.07}]}]}